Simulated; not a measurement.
{"formula": "K3NpTi2O8", "space_group": "P-3m1", "property": "Bader charges", "method": {"name": "r²SCAN+U (U = 1 eV on Np and 1.4 eV on Ti), with Bader's analysis of the density", "program": "our DFT code", "known_error": "In our tests on over 100 crystals, our DFT code's and VASP's mean charges of an element differed by 0.01 e in the median, and by about 0.3 e at most, in perchlorates, where our DFT code's match a calculation with all the electrons."}, "notes": ["Sites are numbered by element in the order of the structure's list, and are given only where an element's atoms differ by 0.05 e or more.", "A Bader charge is not an oxidation state: in a salt it's usually smaller, and in an alloy it also counts how the atoms share the space.", "Our own script averages the atoms' charges, and gives any maximum of the density on a bond between two like atoms of a non-metal or metalloid to those atoms.", "The values leave out spin–orbit coupling.", "The remaining notes are on the crystal's structure and ground state.", "The ground state's moments on neptunium are the spins alone, without the orbital moments that spin–orbit coupling brings. The real moments on neptunium, and their order, may be quite different, or they may vanish.", "With spin–orbit coupling a gap in r²SCAN+U is usually too narrow, so it needn't be nearer the real one than the gap without.", "r²SCAN+U can choose the wrong magnetic order, or give one to a crystal that really has none."], "caution": "The crystal's structure or ground state is in some doubt; see the notes after the results.", "values": {"mean_charges_e": {"K": 0.86, "Np": 2.76, "Ti": 2.22, "O": -1.22}, "charges_of_unlike_sites_e": {"O1": -1.15, "O2": -1.25}, "mean_basin_volumes_Å3": {"K": 19.6, "Np": 14.9, "Ti": 8.5, "O": 17.8}}, "structure": {"cell": {"a": 5.972, "c": 7.544}, "sites": [["K", "1a", 0, 0, 0], ["K", "2d", "1/3", "2/3", 0.3207], ["Np", "1b", 0, 0, 0.5], ["Ti", "2d", "1/3", "2/3", 0.7647], ["O", "2d", "1/3", "2/3", 0.9892], ["O", "6i", 0.1662, 0.8338, 0.6689]], "relaxed_in": "r²SCAN+U (U = 1 eV on Np and 1.4 eV on Ti)", "starting_structure": "a calculated one from the Alexandria database"}, "ground_state": {"method": "r²SCAN+U", "program": "our DFT code", "energy_above_hull_meV_per_atom": 81, "magnetic_order": "ferromagnetic", "kind_of_order_is_decided_in_this_method": false}, "notes_on_the_results": {"notes": ["The remaining notes are on the crystal's structure and ground state.", "The magnetic order is undecided, since the lowest states are too close to rank with confidence.", "The gap depends on the order: in r²SCAN+U and on the same k-points, another state, with opposed spins and no net moment, has a gap that is 0.26 eV wider."]}, "run_times": {"this_property": ["Our DFT code, r²SCAN+U single point with Bader charges (14 atoms, 288 k-points, spin-polarised): 19 s on 16 vCPUs (Intel Xeon)."]}}